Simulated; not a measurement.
{"formula": "ThOI", "space_group": "R-3m", "property": "refractive index and optical absorption", "method": {"name": "r²SCAN+rVV10 by independent particles, moved to HSE06's gap, without excitons, local fields, phonons or spin–orbit coupling", "program": "dft", "known_error": "In our tests on 54 crystals with direct gaps over 1.2 eV, it missed the refractive index measured below the gap by 3% on average, while Abbe numbers were about a quarter too high, and absorption near the edge was often only half the measured."}, "notes": ["Local fields would lower the index and the absorption most for light polarised perpendicular to its layers. In our tests on four layered semiconductors, that index less the one within the layers was 0.2 to 0.6 too high, so a large birefringence may be half the real one, and a small one many times too small or of the wrong sign. If p, d or f levels of I form a band edge, spin–orbit coupling mixes them, which can brighten a weak or forbidden transition, though not one that parity forbids, and can shrink the spread between polarisations.", "Coordinates of k are in the reciprocal axes of the conventional cell."], "caution": "Some of these results are doubtful; see the notes after them.", "structure": {"cell": {"a": 4.097, "c": 32.559}, "sites": [["Th", "6c", 0, 0, 0.2091], ["O", "6c", 0, 0, 0.1375], ["I", "6c", 0, 0, 0.3867]], "relaxed_in": "r²SCAN+rVV10", "starting_structure": "a calculated one from the Alexandria database"}, "values": {"refractive_index_at_long_wavelengths": 2.82, "electronic_permittivity": 7.98, "refractive_index_at_589_nm": 2.67, "refractive_index_at_589_nm_by_polarisation": {"across c": 3.05, "along c": 1.93}, "birefringence_at_long_wavelengths": 0.438, "birefringence_at_589_nm": 1.116, "abbe_number": null, "onset_of_direct_absorption_at_1_per_μm_eV": 1.27, "onset_above_band_gap_eV": 0.29, "onset_of_direct_absorption_at_10_per_μm_eV": 1.33, "direct_absorption_at_589_nm_per_μm": 17, "efficiency_of_an_ideal_solar_cell_0.5_μm_thick_by_direct_absorption_percent": 23.0}, "ground_state": {"method": "r²SCAN+rVV10", "program": "dft", "energy_above_hull_meV_per_atom": 3, "magnetic_order": "none"}, "notes_on_the_results": {"notes": ["Every transition is moved up by 0.37 eV, which makes the least direct gap 1.27 eV, as in HSE06. The band gap in HSE06 is 0.98 eV, and without phonons nothing is absorbed between the two.", "The transition across r²SCAN+rVV10's least direct gap, at a point near k = (0.3, 0, 0.74), is weak: its Kane energy 2|p|²/m is 0.22 eV, as a mean over polarisations (0.00 across c and 0.66 along c). No transition at that point up to 3.0 eV higher has a mean Kane energy of 1 eV. But absorption is strong just above that gap, so the transition across the least direct gap doesn't describe the edge.", "Some polarisation reaches 1 per μm at 1.27 eV, and at 1.37 eV all of them do, a spread of 0.10 eV. By axis, it is first reached at 1.37 eV across c and 1.27 eV along c.", "Up to 8 eV, the mean ε₂, smoothed by 0.1 eV, has 6 peaks, of which the lowest in energy and the most prominent are 7.3 at 1.4 eV, 8.6 at 2.6 eV, 5.4 at 5.6 eV and 5.4 at 6.6 eV.", "Light of 589 nm lies above the direct gap, so the index there is the real part of a complex one, which we haven't tested and which can change fast with the wavelength. The mean index rises by 0.5237 from 656 to 486 nm, for an Abbe number of 3.2, which doesn't count, since the crystal absorbs at or near those wavelengths.", "The mean indices, the absorption, its onsets and the efficiency are from n and k averaged over the three principal polarisations, whose permittivities are the eigenvalues of the complex tensor. The electronic permittivity is the mean of those eigenvalues in the static limit, and so needn't be the mean index squared. At 589 nm the three polarisations have indices of 1.93, 3.05 and 3.05, and coefficients 4πk/λ of 34, 7.9 and 7.9 per μm. Where the polarisations differ much, a real film or powder can be far from their mean, depending on its grains' size and orientation.", "Sunlight (AM1.5G) offers 49.5 mA/cm² above the band gap of 0.98 eV, of which a film 500 nm thick on a mirror, with no reflection at its front, absorbs 36.7 by direct transitions. With only the radiative loss of a perfect absorber with that gap, a film's efficiency would be 23.0%.", "The onsets share the error of HSE06's gap. In our tests on 27 semiconductors to which it gave under 1 eV, HSE06 missed the measured gap by 0.2 eV on average.", "The remaining notes are on the crystal's structure and ground state.", "At its size, the gap in r²SCAN+rVV10 is typically 20 to 40% too narrow, by our tests, and can be under half the real one."]}, "run_times": {"this_property": ["HSE06 single point with band energies (6 atoms, 100 k-points, bands at 5 k-points): 30 s on 16 vCPUs (Intel Xeon).", "r²SCAN+rVV10 single point with independent-particle optics (6 atoms, 338 k-points, 169-point k-mesh for the optics, 89 bands, k·p interpolation between the k-points): 56 s on 4 vCPUs (Intel Xeon).", "r²SCAN+rVV10 single point with independent-particle optics (6 atoms, 338 k-points, 1 k-point for the optics, 34 empty bands): 35 s on 4 vCPUs (Intel Xeon).", "Together these used 14 vCPU-minutes."]}}